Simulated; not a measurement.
{"formula": "Sc4MgZn3", "space_group": "R-3m", "property": "electric field gradients and quadrupole couplings", "method": {"name": "r²SCAN", "program": "dft", "known_error": "In our tests on 74 crystals, 83 quadrupole couplings of various elements lay typically 10% from the measured ones, and within 25% four times in five, though small ones can be far off."}, "notes": ["The gradients are for atoms at rest. Vzz is the tensor's principal value of largest size. A coupling is the size of eQVzz/h, for the isotope's tabulated quadrupole moment Q (Stone, IAEA, INDC(NDS)-0833, 2021). A site's number counts its element's sites in the structure's order."], "caution": "Some of these results are doubtful; see the notes after them.", "values": {"sites": {"Sc1": {"Vzz_1e21_V_per_m2": 0.29, "asymmetry": 0.0, "Vzz_axis": "along c (along its bonds to Mg and Zn)", "isotope": "45Sc", "quadrupole_coupling_size_MHz": 1.53, "highest_NQR_line_MHz": 0.328}, "Sc2": {"Vzz_1e21_V_per_m2": -0.4, "asymmetry": 0.0, "Vzz_axis": "along c (towards a neighbouring Zn)", "isotope": "45Sc", "quadrupole_coupling_size_MHz": 2.13, "highest_NQR_line_MHz": 0.456}, "Mg": {"Vzz_1e21_V_per_m2": -0.45, "asymmetry": 0.0, "isotope": "25Mg", "quadrupole_coupling_size_MHz": 2.16, "highest_NQR_line_MHz": 0.647}, "Zn1": {"Vzz_1e21_V_per_m2": 1.85, "asymmetry": 0.0, "isotope": "67Zn", "quadrupole_coupling_size_MHz": 5.47, "highest_NQR_line_MHz": 1.64}, "Zn2": {"Vzz_1e21_V_per_m2": 0.38, "asymmetry": 0.0, "isotope": "67Zn", "quadrupole_coupling_size_MHz": 1.13, "highest_NQR_line_MHz": 0.34}}}, "structure": {"cell": {"a": 4.792, "c": 23.492}, "sites": [["Sc", "6c", 0, 0, 0.1305], ["Sc", "6c", 0, 0, 0.3814], ["Mg", "3a", 0, 0, 0], ["Zn", "3b", 0, 0, 0.5], ["Zn", "6c", 0, 0, 0.2569]], "relaxed_in": "r²SCAN", "starting_structure": "a calculated one from the Alexandria database"}, "ground_state": {"method": "r²SCAN", "program": "dft", "energy_above_hull_meV_per_atom": 12, "magnetic_order": "none"}, "notes_on_the_results": {"notes": ["At Mg, Zn1 and Zn2, a coarser mesh of k-points may change the gradient by up to a quarter, or by 0.04 × 10²¹ V/m² where it is small.", "The remaining notes are on the crystal's structure and ground state.", "Another structure of this formula, one built by analogy with a form of Sc₄CoZn₃, in space group P4/mmm, lies 7 meV per atom below the crystal."]}, "run_times": {"this_property": ["r²SCAN single point with electric field gradients, 2 runs (8 atoms): 10 s (1,323 k-points) and 18 s (2,916 k-points) on 16 vCPUs (Intel Xeon)."]}}